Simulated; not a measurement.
{"subject": "Diffusion of S along the coincidence interface of Cu(111) with Al-terminated α-Al2O3(0001)", "series": ["Solutes and the host's own atoms diffusing along the coincidence interface of Cu(111) with Al-terminated α-Al2O3(0001), in which the moving element changes", "Diffusion of S along interfaces of Cu (fcc), in which the liner or cap changes"], "method": "Plane-wave PAW r²SCAN, at a cutoff of 540 eV, with no spin–orbit coupling, zero-point energy, tunnelling or entropy. The periodic cell has 175 sites and one defect, 9.1 Å from its images. Its size is fixed, as are the atoms at its second interface, 15.0 Å away through the Cu and 10.1 Å on the other side. The perfect crystal's cell has 108 sites, and meshes that are about as dense. A learned potential proposed the defect's forms and the hops between them, some of several atoms at once, from 4.5 Å into the Cu, where heights are negative, to 1.0 Å beyond the interface. The guest wasn't tried on the sites of the Al2O3 or inside that, where it may lie lower. An optimiser of ours then relaxed on r²SCAN's forces the forms that might be lowest, and the forms and saddles of the lowest routes, aiming at 0.03 eV/Å, on 6 k-points and with a Gaussian smearing of 0.25 eV. Those runs had no spin. It passed by those of the host's hops that the potential, corrected by the case's DFT results, put about 0.3 eV or more under their route's top. For some lesser hop it found only a path that stays under the route's top, and no saddle. Hops in which atoms pass from site to site in a ring round the cell were left out. Each relaxed hop was traced from end to end, in steps that move no atom by more than about 1 Å, so a short one may have no points but its ends and its top. No frequencies were calculated. Each energy is a single point on 33 k-points, with a search for lower electronic states, extrapolated from a smearing of 0.15 eV. There the program solves a few k-points and interpolates to the rest, and the search's trials take a coarser mesh. The other methods are such single points on r²SCAN's deciding structures, on 33 k-points, scaled to their own volume of Cu: PBEsol (510 eV, lengths × 0.9964) and RPBE (510 eV, lengths × 1.0269). Lengths, charges and moments are r²SCAN's. A route is a chain of hops that carries S on without end, at least partly along the named direction, and its migration barrier is its highest point over that defect's lowest form. A guest and its vacancy or extra atom travel together, within about half the cell's width, so routes on which they part are left out. Each activation energy counts from the lowest state in its own cell, so where the interface binds the mover it can have a higher one than the crystal and still carry more. An activation energy adds the cost of forming that defect from the lowest state of S in the same cell, with the host's atoms taken from or given to the perfect crystal.", "known_errors": "In random cases without a gap, a second search, twice as hard and on another potential, changed the easiest direction's value by 0.03 eV on average (2% of the mean value), and by over 0.1 eV in 4 of 32, and the other direction's by 0.02 eV on average (1% of the mean value), and by over 0.1 eV in 3 of 32. In tests, mostly of metals' grain boundaries, a new search in a cell of about twice the area changed the easiest direction's value by 0.15 eV on average (8% of the mean value), and by over 0.1 eV in 7 of 12, and the other direction's by 0.13 eV on average (6% of the mean value), and by over 0.1 eV in 3 of 11. One ordered boundary or interface at 0 K isn't a real one, which is more disordered and has many routes.", "lab_check": "This sort missed its lab check, of activation energies along wires' interfaces. Differences between liners or caps were off by 0.39 eV, or 128% of their measured size. Real liners and caps are often amorphous, and ours are crystals.", "clean_interface": {"method": "r²SCAN", "surface_cells_of_wire_and_partner": [13, 4], "angle_between_their_shortest_lattice_vectors_deg": 13.9, "wire_strain_percent": 0, "partner_principal_strains_percent": [-4.2, -4.2], "wire_thickness_A": 15.0, "partner_thickness_A": 10.1, "wire_atoms_in_a_full_layer": 13, "wire_atoms_added_at_the_interface": 4, "wires_outer_layers": [{"atoms": 4, "spacing_from_the_partners_first_layer_A": 0.79}, {"atoms": 13, "spacing_from_the_partners_first_layer_A": 2.64}], "pairs_across_the_interface": {"Cu-Al": {"shortest_A": 2.63, "within_3.04_A": {"pairs_per_nm2": 30.6, "mean_A": 2.77}}, "Cu-O": {"shortest_A": 2.0, "within_2.38_A": {"pairs_per_nm2": 16.7, "mean_A": 2.08}}}, "work_of_parting_one_layer_within_the_wire_J_m2": 2.94, "found_by": "learned potentials' searches over translations and the number of the wire's atoms, with the lowest forms relaxed in r²SCAN. The orientation and termination were chosen, and the interface was kept sharp."}, "doubts": ["Some of these results are doubtful; see the notes after them."], "in_the_perfect_crystal": [{"defect": "S on a site", "searched": {"PET-MAD": {"starts": 5, "forms": 1}, "r²SCAN": {"forms": 1}}, "forms": [{"form": "A", "S": {"neighbours_A": {"Cu": [2.55, 2.55, 2.55, 2.56, 2.56, 2.56, 2.56, 2.56, 2.57, 2.57, 2.57, 2.57]}, "next_atom_beyond_those_A": 3.59, "Voronoi_volume_A3": 11.9, "from_the_nearest_Cu_site_A": 0.01, "Bader_charge_e": -0.75}, "over_the_lowest_form_eV": {"r²SCAN": 0.0}}], "lowest_form_over_the_lowest_state_of_S_here_eV": {"r²SCAN": 0.0, "PBEsol": 0.0, "RPBE": 0.0}}, {"defect": "S in place of Cu, with one Cu vacancy", "searched": {"PET-MAD": {"starts": 20, "forms": 5, "paths": 9}, "r²SCAN": {"forms": 1, "paths": 2}}, "forms": [{"form": "A", "S": {"neighbours_A": {"Cu": [2.4, 2.4, 2.41, 2.41, 2.55, 2.58, 2.7, 2.71, 2.72, 2.72, 2.81]}, "next_atom_beyond_those_A": 3.39, "Voronoi_volume_A3": 13.1, "from_the_nearest_Cu_site_A": 0.29, "Bader_charge_e": -0.74}, "emptiest_Cu_site_before_it_was_emptied": {"neighbours_A": {"Cu": [2.53, 2.53, 2.53, 2.53, 2.53, 2.53, 2.53, 2.53, 2.53, 2.53, 2.53, 2.53]}, "next_atom_beyond_those_A": 3.58, "Voronoi_volume_A3": 11.4}, "nearest_atom_to_that_site_now_A": 2.24, "S_to_that_A": 2.24, "over_the_lowest_form_eV": {"r²SCAN": 0.0}}], "lowest_form_over_the_lowest_state_of_S_here_eV": {"r²SCAN": 0.73, "PBEsol": 0.87, "RPBE": 0.64}, "main_hops": [{"hop": 1, "between_forms": ["A", "A"], "atoms_that_move_A": [["S", 1.96]], "S_at_the_top": {"neighbours_A": {"Cu": [2.25, 2.26, 2.29, 2.29]}, "next_atom_beyond_those_A": 2.73, "Voronoi_volume_A3": 14.4, "Bader_charge_e": -0.71}, "top_over_its_two_ends_eV": {"r²SCAN": [0.2, 0.2]}, "top_over_the_lowest_form_eV": {"r²SCAN": 0.2}}, {"hop": 2, "between_forms": ["A", "A"], "atoms_that_move_A": [["Cu", 2.5]], "Cu_at_the_top": {"neighbours_A": {"S": [2.25], "Cu": [2.34, 2.36, 2.36, 2.74, 2.75, 2.75, 2.76]}, "next_atom_beyond_those_A": 3.29, "Voronoi_volume_A3": 14.5, "Bader_charge_e": 0.2}, "top_over_its_two_ends_eV": {"r²SCAN": [0.74, 0.74]}, "top_over_the_lowest_form_eV": {"r²SCAN": 0.74}}], "lowest_route_in_any_direction": {"hops_in_a_repeat": 4, "repeat_A": 2.53, "highest_hop": 2, "migration_barrier_eV": {"r²SCAN": 0.74, "PBEsol": 0.74, "RPBE": 0.64}}}, {"defect": "S as an interstitial, or on a site beside an interstitial Cu atom", "not_calculated": "The learned potential put this defect's forms, and any routes that it found, over 1 eV above another's."}], "at_the_interface": [{"defect": "S on a site", "searched": {"PET-MAD": {"starts": 28, "forms": 12}, "r²SCAN": {"forms": 3}}, "forms": [{"form": "A", "S": {"height_A": -1.01, "neighbours_A": {"Al": [2.29], "Cu": [2.4, 2.41, 2.57, 2.64, 2.8, 2.89, 2.9]}, "next_atom_beyond_those_A": 2.96, "Voronoi_volume_A3": 14.5, "from_the_nearest_Cu_site_A": 0.63, "Bader_charge_e": -1.03}, "over_the_lowest_form_eV": {"r²SCAN": 0.0}}]}, {"defect": "S in place of Cu, with one Cu vacancy", "searched": {"PET-MAD": {"starts": 292, "forms": 227, "paths": 380}, "r²SCAN": {"forms": 18, "paths": 12, "further_tops_looked_at": 17}}, "forms": [{"form": "A", "S": {"height_A": -1.03, "neighbours_A": {"Al": [2.33], "Cu": [2.44, 2.45, 2.48, 2.65, 2.72, 2.79, 2.9]}, "next_atom_beyond_those_A": 3.04, "Voronoi_volume_A3": 14.6, "from_the_nearest_Cu_site_A": 0.44, "Bader_charge_e": -1.02}, "emptiest_Cu_site_before_it_was_emptied": {"height_A": 0.31, "neighbours_A": {"O": [2.0, 2.07, 2.19], "Cu": [2.27, 2.49, 2.49]}, "next_atom_beyond_those_A": 2.63, "Voronoi_volume_A3": 11.8}, "nearest_atom_to_that_site_now_A": 1.92, "S_to_that_A": 2.25, "over_the_lowest_form_eV": {"r²SCAN": 0.0}}, {"form": "B", "S": {"height_A": -1.0, "neighbours_A": {"Cu": [2.28, 2.28, 2.3, 2.61], "Al": [2.33]}, "next_atom_beyond_those_A": 3.06, "Voronoi_volume_A3": 15.3, "from_the_nearest_Cu_site_A": 1.32, "Bader_charge_e": -1.03}, "emptiest_Cu_site_before_it_was_emptied": {"height_A": -1.46, "neighbours_A": {"Cu": [2.48, 2.49, 2.51, 2.53, 2.54, 2.55, 2.57, 2.59, 2.6, 2.64], "Al": [2.68]}, "next_atom_beyond_those_A": 3.42, "Voronoi_volume_A3": 12.6}, "nearest_atom_to_that_site_now_A": 1.43, "S_to_that_A": 1.43, "over_the_lowest_form_eV": {"r²SCAN": 0.56}}, {"form": "C", "S": {"height_A": -1.55, "neighbours_A": {"Cu": [2.15, 2.27, 2.32, 2.39, 2.45, 2.51, 2.66, 2.82]}, "next_atom_beyond_those_A": 3.17, "Voronoi_volume_A3": 12.3, "from_the_nearest_Cu_site_A": 0.48, "Bader_charge_e": -0.79}, "emptiest_Cu_site_before_it_was_emptied": {"height_A": -1.44, "neighbours_A": {"Cu": [2.48, 2.48, 2.49, 2.53, 2.57, 2.58, 2.59, 2.6, 2.6, 2.63]}, "next_atom_beyond_those_A": 2.92, "Voronoi_volume_A3": 13.3}, "nearest_atom_to_that_site_now_A": 2.11, "S_to_that_A": 4.8, "over_the_lowest_form_eV": {"r²SCAN": 1.55}}], "lowest_form_over_the_lowest_state_of_S_here_eV": {"r²SCAN": 0.0, "PBEsol": 0.0, "RPBE": 0.0}, "main_hops": [{"hop": 1, "between_forms": ["one that isn't listed", "one that isn't listed"], "atoms_that_move_A": [["Cu", 2.28], ["Cu", 1.89]], "Cu_at_the_top": {"height_A": -1.46, "neighbours_A": {"Cu": [2.35, 2.37, 2.38, 2.39, 2.62, 2.83], "Al": [2.73]}, "next_atom_beyond_those_A": 3.04, "Voronoi_volume_A3": 14.9, "Bader_charge_e": -0.25}, "top_over_the_lowest_form_eV": {"r²SCAN": 1.51}}, {"hop": 2, "between_forms": ["one that isn't listed", "one that isn't listed"], "atoms_that_move_A": [["Cu", 3.18]], "Cu_at_the_top": {"height_A": 0.03, "neighbours_A": {"O": [2.0, 2.34], "Cu": [2.29, 2.57, 2.64], "Al": [2.54], "S": [2.55]}, "next_atom_beyond_those_A": 2.77, "Voronoi_volume_A3": 13.8, "Bader_charge_e": 0.42}, "top_over_the_lowest_form_eV": {"r²SCAN": 1.55}}, {"hop": 3, "between_forms": ["B", "C"], "atoms_that_move_A": [["Cu", 2.2], ["S", 1.13]], "S_at_the_top": {"height_A": -1.35, "neighbours_A": {"Cu": [2.15, 2.28, 2.29, 2.36, 2.47, 2.66]}, "next_atom_beyond_those_A": 2.89, "Voronoi_volume_A3": 12.8, "Bader_charge_e": -0.86}, "top_over_its_two_ends_eV": {"r²SCAN": [1.02, 0.03]}, "top_over_the_lowest_form_eV": {"r²SCAN": 1.58}}, {"hop": 4, "between_forms": ["one that isn't listed", "C"], "atoms_that_move_A": [["Cu", 2.11], ["Cu", 1.68], ["S", 1.57]], "S_at_the_top": {"height_A": -1.34, "neighbours_A": {"Cu": [2.15, 2.28, 2.29, 2.37, 2.48, 2.66]}, "next_atom_beyond_those_A": 2.88, "Voronoi_volume_A3": 12.8, "Bader_charge_e": -0.86}, "top_over_the_lowest_form_eV": {"r²SCAN": 1.58}}], "lowest_route_along_[-101]": {"highest_hop": 4, "migration_barrier_eV": {"r²SCAN": 1.58, "PBEsol": 1.46, "RPBE": 1.54}}, "lowest_route_along_[1-21]": {"highest_hop": 4, "migration_barrier_eV": {"r²SCAN": 1.58, "PBEsol": 1.46, "RPBE": 1.54}}}, {"defect": "S as an interstitial, or on a site beside an interstitial Cu atom", "searched": {"PET-MAD": {"starts": 176, "forms": 93, "paths": 825}, "r²SCAN": {"forms": 14, "paths": 4, "further_tops_looked_at": 12}}, "forms": [{"form": "A", "S": {"height_A": -0.99, "neighbours_A": {"Al": [2.31], "Cu": [2.42, 2.49, 2.5, 2.52, 2.64, 2.81, 2.91]}, "next_atom_beyond_those_A": 3.02, "Voronoi_volume_A3": 14.3, "from_the_nearest_Cu_site_A": 0.52, "Bader_charge_e": -1.03}, "Cu_atom_farthest_off_a_site": {"height_A": 0.13, "neighbours_A": {"O": [2.12, 2.29, 2.41], "Cu": [2.32, 2.33, 2.62, 2.63, 2.69, 2.72], "Al": [2.71, 2.73]}, "next_atom_beyond_those_A": 2.84, "Voronoi_volume_A3": 11.5, "from_the_nearest_Cu_site_A": 2.01}, "S_to_that_A": 3.45, "host_atoms_well_off_their_sites": 1, "over_the_lowest_form_eV": {"r²SCAN": 0.0}}, {"form": "B", "S": {"height_A": -0.67, "neighbours_A": {"Cu": [2.13, 2.16, 2.27, 2.39, 2.43], "Al": [2.22]}, "next_atom_beyond_those_A": 2.87, "Voronoi_volume_A3": 12.3, "from_the_nearest_Cu_site_A": 1.48, "Bader_charge_e": -1.0}, "over_the_lowest_form_eV": {"r²SCAN": 0.03}}, {"form": "C", "S": {"height_A": -1.02, "neighbours_A": {"Al": [2.32], "Cu": [2.4, 2.43, 2.49, 2.6, 2.81, 2.87, 2.91]}, "next_atom_beyond_those_A": 3.09, "Voronoi_volume_A3": 14.9, "from_the_nearest_Cu_site_A": 0.46, "Bader_charge_e": -1.04}, "Cu_atom_farthest_off_a_site": {"height_A": 0.15, "neighbours_A": {"O": [2.01, 2.39, 2.46], "Cu": [2.31, 2.33, 2.5, 2.63, 2.67], "Al": [2.62, 2.7]}, "next_atom_beyond_those_A": 2.73, "Voronoi_volume_A3": 11.5, "from_the_nearest_Cu_site_A": 2.07}, "S_to_that_A": 4.25, "host_atoms_well_off_their_sites": 2, "over_the_lowest_form_eV": {"r²SCAN": 0.04}}, {"form": "D", "S": {"height_A": -1.0, "neighbours_A": {"Al": [2.28], "Cu": [2.31, 2.42, 2.43]}, "next_atom_beyond_those_A": 2.85, "Voronoi_volume_A3": 14.6, "from_the_nearest_Cu_site_A": 0.77, "Bader_charge_e": -1.04}, "Cu_atom_farthest_off_a_site": {"height_A": 0.1, "neighbours_A": {"O": [2.05, 2.44, 2.45], "Cu": [2.33, 2.38, 2.43, 2.52, 2.73, 2.82], "Al": [2.58, 2.77, 2.83]}, "next_atom_beyond_those_A": 3.28, "Voronoi_volume_A3": 11.6, "from_the_nearest_Cu_site_A": 2.08}, "S_to_that_A": 3.32, "host_atoms_well_off_their_sites": 1, "over_the_lowest_form_eV": {"r²SCAN": 0.06}}, {"form": "E", "S": {"height_A": -0.58, "neighbours_A": {"Cu": [2.1, 2.1, 2.29, 2.3], "Al": [2.22]}, "next_atom_beyond_those_A": 2.63, "Voronoi_volume_A3": 12.4, "from_the_nearest_Cu_site_A": 1.47, "Bader_charge_e": -0.98}, "over_the_lowest_form_eV": {"r²SCAN": 0.3}}], "main_hops": [{"hop": 1, "between_forms": ["one that isn't listed", "one that isn't listed"], "atoms_that_move_A": [["S", 3.24], ["Cu", 0.8]], "S_at_the_top": {"height_A": -0.35, "neighbours_A": {"Cu": [2.13, 2.13, 2.22]}, "next_atom_beyond_those_A": 2.5, "Voronoi_volume_A3": 13.8, "Bader_charge_e": -0.81}, "top_over_the_lowest_form_eV": {"r²SCAN": 0.68}}, {"hop": 2, "between_forms": ["E", "B"], "atoms_that_move_A": [["S", 3.26], ["Cu", 0.81]], "S_at_the_top": {"height_A": -0.39, "neighbours_A": {"Cu": [2.11, 2.18, 2.22, 2.26]}, "next_atom_beyond_those_A": 2.59, "Voronoi_volume_A3": 12.4, "Bader_charge_e": -0.83}, "top_over_its_two_ends_eV": {"r²SCAN": [0.39, 0.67]}, "top_over_the_lowest_form_eV": {"r²SCAN": 0.7}}], "lowest_route_along_[-101]": {"hops_in_a_repeat": 6, "repeat_A": {"[-101]": 2.53, "[1-21]": 8.76}, "highest_hop": 2, "migration_barrier_eV": {"r²SCAN": 0.7, "PBEsol": 0.56, "RPBE": 0.67}}, "lowest_route_along_[1-21]": {"hops_in_a_repeat": 6, "repeat_A": {"[-101]": 2.53, "[1-21]": 8.76}, "highest_hop": 2, "migration_barrier_eV": {"r²SCAN": 0.7, "PBEsol": 0.56, "RPBE": 0.67}}}], "result": {"in the perfect crystal": {"carried_in_r²SCAN_by": "S in place of Cu, with one Cu vacancy", "activation_energy_eV": {"r²SCAN": 1.47, "PBEsol": 1.61, "RPBE": 1.28}}, "along [-101]": {"carried_in_r²SCAN_by": "S as an interstitial, or on a site beside an interstitial Cu atom", "activation_energy_eV": {"r²SCAN": 1.45, "PBEsol": 1.29, "RPBE": 1.25}}, "along [1-21]": {"carried_in_r²SCAN_by": "S as an interstitial, or on a site beside an interstitial Cu atom", "activation_energy_eV": {"r²SCAN": 1.45, "PBEsol": 1.29, "RPBE": 1.25}}, "easiest_top_over_the_lowest_state_in_the_perfect_crystal_eV": {"r²SCAN": 0.12, "PBEsol": 0.27, "RPBE": -0.13}, "easiest_direction_less_the_perfect_crystal_eV": {"r²SCAN": -0.02, "PBEsol": -0.32, "RPBE": -0.04}, "with_the_segregation_energy_counted": {"about": "That difference plus the segregation energy is the change in the activation energy of the flux of S, while it's dilute and in equilibrium with the perfect crystal. A strongly bound one soon fills its sites, and then gains less.", "easiest_direction_less_the_perfect_crystal_eV": {"r²SCAN": -1.35, "PBEsol": -1.34, "RPBE": -1.41}, "agreement": "The methods agree on the sign. In r²SCAN, PBEsol and RPBE that flux has a lower activation energy along the interface. They span 0.07 eV, or 5% of the largest."}, "log10_rates": {"about": "The common logarithm of (kT/h) exp(−E/kT), per second, with that activation energy as E. The prefactor is assumed, and entropies and correlation are left out, so it may be off by a few powers of ten.", "at_100_C": {"easiest direction": {"r²SCAN": -6.7, "PBEsol": -4.5, "RPBE": -4.0, "spread": 2.7}, "perfect crystal": {"r²SCAN": -7.0, "PBEsol": -8.9, "RPBE": -4.4, "spread": 4.5}}, "at_400_C": {"easiest direction": {"r²SCAN": 2.3, "PBEsol": 3.5, "RPBE": 3.8, "spread": 1.5}, "perfect crystal": {"r²SCAN": 2.1, "PBEsol": 1.1, "RPBE": 3.6, "spread": 2.5}}}}, "structures": {"of": "S as an interstitial, or on a site beside an interstitial Cu atom, at the interface, relaxed in r²SCAN", "cell_A": [[8.8491, 2.1896, 0.0], [-6.3208, 6.5688, 0.0], [0.0, 0.0, 25.072]], "interface_at_z_A": 12.54, "symbols": "O O O O O O O O O O O O Al Al Al Al Cu Cu Cu Cu Cu Cu Cu Cu Cu Cu Cu Cu Cu Al Al Al Al O O O O O O O O O O O O Al Al Al Al Al Al Al Al O O O O O O O O O O O O Al Al Al Al Al Al Al Al O O O O O O O O O O O O Al Al Al Al Al Al Al Al Cu Cu Cu Cu Cu Cu Cu Cu Cu Cu Cu Cu Cu Cu Cu Cu Cu Cu Cu Cu Cu Cu Cu Cu Cu Cu Cu Cu Cu Cu Cu Cu Cu Cu Cu Cu Cu Cu Cu Cu Cu Cu Cu Cu Cu Cu Cu Cu Cu Cu Cu Cu Cu Cu Cu Cu Cu Cu Cu Cu Cu Cu Cu Cu Cu Cu Cu Cu Cu Cu Cu Cu Cu Cu Cu Cu Cu Cu Cu Cu Cu Cu S", "lowest_form_A": [[1.09, 8.31, 20.95], [-5.21, 5.55, 20.95], [0.33, 1.47, 20.95], [4.24, 5.03, 20.96], [-2.05, 2.28, 20.99], [-2.84, 4.76, 20.97], [-3.32, 7.21, 20.99], [-0.78, 6.64, 20.97], [4.77, 2.58, 20.96], [-0.18, 3.92, 20.97], [2.38, 3.34, 20.96], [1.58, 5.84, 20.99], [3.16, 6.22, 21.51], [6.34, 2.92, 21.51], [-1.26, 5.11, 21.52], [1.89, 1.81, 21.51], [3.82, 5.11, 23.73], [2.57, 7.31, 23.79], [7.57, 2.88, 23.79], [-2.49, 2.88, 23.58], [-3.76, 5.08, 23.58], [1.24, 0.76, 23.79], [0.01, 2.96, 23.58], [-1.26, 5.11, 23.91], [-2.58, 7.28, 23.58], [2.52, 2.94, 23.73], [1.28, 5.16, 23.58], [-0.04, 7.29, 23.58], [5.05, 2.9, 23.73], [4.45, 1.09, 13.64], [1.24, 4.47, 13.77], [-6.32, 6.59, 13.66], [5.68, 5.5, 13.64], [0.17, 5.62, 14.43], [-2.39, 6.18, 14.38], [-1.6, 3.63, 14.34], [3.36, 2.26, 14.37], [0.82, 2.88, 14.31], [-4.79, 6.95, 14.39], [-4.22, 4.51, 14.31], [2.05, 7.27, 14.38], [2.84, 4.73, 14.34], [-1.05, 1.19, 14.4], [5.2, 3.99, 14.34], [-0.33, 8.02, 14.33], [-1.27, 5.12, 15.32], [1.91, 1.85, 15.38], [3.18, 6.22, 15.3], [6.31, 2.93, 15.31], [-0.65, 2.57, 15.64], [-3.78, 5.85, 15.64], [3.8, 3.68, 15.63], [0.62, 6.94, 15.65], [6.71, 4.29, 16.56], [0.52, 1.51, 16.57], [-0.28, 4.09, 16.55], [3.56, 7.58, 16.55], [-2.64, 4.78, 16.56], [2.87, 0.81, 16.58], [2.3, 3.21, 16.56], [4.94, 2.59, 16.55], [4.15, 5.2, 16.54], [-0.88, 6.48, 16.58], [1.8, 5.87, 16.56], [7.3, 1.91, 16.56], [-6.32, 6.58, 17.46], [-3.16, 3.29, 17.48], [-1.9, 7.68, 17.48], [1.26, 4.39, 17.48], [-1.27, 5.12, 17.92], [1.9, 1.83, 17.95], [3.16, 6.21, 17.91], [6.32, 2.93, 17.92], [0.85, 3.03, 18.77], [-1.78, 3.62, 18.77], [-0.98, 1.05, 18.76], [-2.31, 6.31, 18.78], [-4.93, 6.9, 18.77], [-4.13, 4.33, 18.76], [5.28, 4.12, 18.77], [2.65, 4.71, 18.77], [3.45, 2.14, 18.78], [2.12, 7.4, 18.76], [-0.51, 8.0, 18.77], [0.29, 5.42, 18.77], [-0.64, 2.56, 19.81], [-3.79, 5.84, 19.81], [3.79, 3.65, 19.82], [0.64, 6.93, 19.81], [-6.32, 6.57, 20.03], [5.68, 5.48, 20.05], [4.43, 1.1, 20.05], [1.27, 4.37, 20.05], [5.07, 4.34, 0.65], [3.82, 6.54, 0.67], [-6.32, 6.54, 0.71], [-1.25, 2.18, 0.63], [-2.56, 4.31, 0.66], [-3.78, 6.51, 0.63], [1.25, 2.18, 0.67], [0.05, 4.34, 0.66], [-1.28, 6.58, 0.68], [3.78, 2.15, 0.64], [2.53, 4.37, 0.64], [1.24, 6.54, 0.63], [6.32, 2.13, 0.67], [6.33, 3.59, 2.69], [5.05, 5.76, 2.71], [-5.05, 5.77, 2.71], [-0.0, 1.4, 2.72], [-1.26, 3.59, 2.69], [-2.53, 5.77, 2.69], [2.52, 1.39, 2.68], [1.28, 3.59, 2.71], [-0.01, 5.78, 2.69], [5.05, 1.41, 2.72], [3.79, 3.58, 2.68], [2.53, 5.78, 2.68], [1.26, 7.96, 2.71], [-2.52, 2.83, 4.74], [-3.79, 5.02, 4.74], [1.26, 0.63, 4.75], [-0.0, 2.83, 4.74], [-1.26, 5.02, 4.75], [-2.54, 7.2, 4.74], [2.53, 2.82, 4.74], [1.26, 5.03, 4.74], [-0.0, 7.21, 4.76], [5.06, 2.83, 4.75], [3.79, 5.01, 4.74], [2.53, 7.2, 4.76], [7.58, 2.83, 4.76], [-1.27, 2.07, 6.82], [-2.52, 4.27, 6.81], [-3.8, 6.44, 6.82], [1.25, 2.05, 6.76], [-0.01, 4.25, 6.77], [-1.28, 6.46, 6.78], [3.78, 2.06, 6.78], [2.53, 4.26, 6.77], [1.26, 6.45, 6.81], [6.32, 2.07, 6.81], [5.08, 4.26, 6.78], [3.8, 6.44, 6.77], [-6.33, 6.44, 6.81], [-0.0, 1.28, 8.84], [-1.28, 3.5, 8.86], [-2.5, 5.72, 8.9], [2.49, 1.3, 8.86], [1.28, 3.5, 8.75], [-0.02, 5.67, 8.79], [5.01, 1.33, 8.82], [3.82, 3.52, 8.78], [2.54, 5.68, 8.83], [1.25, 7.88, 8.88], [6.35, 3.49, 8.91], [5.08, 5.68, 8.81], [-5.08, 5.64, 8.85], [1.2, 0.41, 10.92], [0.12, 2.74, 10.76], [-1.29, 4.9, 11.0], [2.6, 2.86, 10.76], [-2.61, 7.19, 11.09], [-0.17, 7.12, 10.76], [5.07, 2.72, 10.94], [3.88, 4.95, 10.85], [2.48, 7.04, 10.97], [7.6, 2.69, 11.11], [-2.52, 2.73, 11.01], [-3.76, 4.86, 10.82], [0.81, 7.2, 12.81], [3.82, 3.58, 12.81], [-3.78, 5.95, 12.84], [-0.93, 2.36, 12.78], [-4.61, 8.44, 12.66], [1.06, 5.08, 11.54]], "top_of_the_easiest_route_A": [[1.09, 8.31, 20.95], [-5.21, 5.55, 20.95], [0.33, 1.47, 20.95], [4.24, 5.03, 20.96], [-2.05, 2.28, 20.99], [-2.84, 4.76, 20.97], [-3.32, 7.21, 20.99], [-0.78, 6.64, 20.97], [4.77, 2.58, 20.96], [-0.18, 3.92, 20.97], [2.38, 3.34, 20.96], [1.58, 5.84, 20.99], [3.16, 6.22, 21.51], [6.34, 2.92, 21.51], [-1.26, 5.11, 21.52], [1.89, 1.81, 21.51], [3.82, 5.11, 23.73], [2.57, 7.31, 23.79], [7.57, 2.88, 23.79], [-2.49, 2.88, 23.58], [-3.76, 5.08, 23.58], [1.24, 0.76, 23.79], [0.01, 2.96, 23.58], [-1.26, 5.11, 23.91], [-2.58, 7.28, 23.58], [2.52, 2.94, 23.73], [1.28, 5.16, 23.58], [-0.04, 7.29, 23.58], [5.05, 2.9, 23.73], [4.46, 1.11, 13.69], [1.27, 4.33, 13.66], [-6.3, 6.49, 13.74], [5.68, 5.48, 13.75], [0.22, 5.51, 14.38], [-2.36, 6.15, 14.36], [-1.59, 3.59, 14.36], [3.38, 2.26, 14.37], [0.77, 2.82, 14.31], [-4.75, 6.89, 14.36], [-4.17, 4.41, 14.52], [2.03, 7.2, 14.42], [2.82, 4.69, 14.36], [-1.05, 1.13, 14.37], [5.21, 3.93, 14.34], [-0.3, 7.97, 14.32], [-1.26, 5.09, 15.31], [1.9, 1.81, 15.3], [3.17, 6.17, 15.35], [6.32, 2.89, 15.31], [-0.62, 2.54, 15.63], [-3.78, 5.81, 15.65], [3.79, 3.63, 15.64], [0.65, 6.91, 15.65], [6.72, 4.27, 16.54], [0.52, 1.47, 16.55], [-0.27, 4.07, 16.56], [3.56, 7.55, 16.58], [-2.62, 4.76, 16.58], [2.88, 0.79, 16.56], [2.29, 3.17, 16.55], [4.95, 2.56, 16.55], [4.14, 5.14, 16.6], [-0.86, 6.46, 16.55], [1.79, 5.84, 16.58], [7.3, 1.88, 16.56], [-6.32, 6.56, 17.47], [-3.15, 3.27, 17.48], [-1.89, 7.65, 17.47], [1.27, 4.36, 17.48], [-1.26, 5.1, 17.92], [1.9, 1.81, 17.91], [3.16, 6.19, 17.93], [6.32, 2.91, 17.91], [0.86, 3.01, 18.77], [-1.77, 3.6, 18.78], [-0.97, 1.03, 18.76], [-2.3, 6.3, 18.78], [-4.93, 6.89, 18.77], [-4.13, 4.31, 18.77], [5.29, 4.1, 18.78], [2.65, 4.69, 18.78], [3.45, 2.12, 18.77], [2.12, 7.39, 18.77], [-0.51, 7.98, 18.76], [0.29, 5.4, 18.78], [-0.63, 2.55, 19.8], [-3.79, 5.84, 19.8], [3.8, 3.64, 19.81], [0.63, 6.93, 19.81], [-6.32, 6.57, 20.03], [5.68, 5.47, 20.04], [4.43, 1.1, 20.04], [1.27, 4.37, 20.05], [5.06, 4.4, 0.64], [3.81, 6.6, 0.67], [-6.33, 6.6, 0.71], [-1.26, 2.25, 0.62], [-2.57, 4.37, 0.67], [-3.78, 6.57, 0.63], [1.24, 2.24, 0.67], [0.04, 4.4, 0.67], [-1.29, 6.64, 0.66], [3.77, 2.21, 0.64], [2.52, 4.43, 0.64], [1.23, 6.6, 0.62], [6.3, 2.2, 0.67], [6.31, 3.71, 2.68], [5.04, 5.88, 2.71], [-5.06, 5.9, 2.7], [-0.01, 1.53, 2.7], [-1.28, 3.71, 2.69], [-2.54, 5.89, 2.69], [2.51, 1.51, 2.68], [1.26, 3.71, 2.71], [-0.02, 5.9, 2.68], [5.03, 1.53, 2.7], [3.77, 3.71, 2.68], [2.5, 5.9, 2.68], [1.24, 8.09, 2.7], [-2.55, 3.0, 4.75], [-3.81, 5.2, 4.74], [1.25, 0.82, 4.75], [-0.03, 3.01, 4.76], [-1.28, 5.19, 4.75], [-2.55, 7.38, 4.74], [2.5, 3.0, 4.73], [1.23, 5.2, 4.74], [-0.02, 7.39, 4.72], [5.02, 3.01, 4.72], [3.75, 5.19, 4.73], [2.5, 7.39, 4.74], [7.56, 3.02, 4.74], [-1.3, 2.32, 6.83], [-2.56, 4.49, 6.78], [-3.82, 6.68, 6.79], [1.23, 2.3, 6.8], [-0.04, 4.5, 6.81], [-1.27, 6.69, 6.78], [3.73, 2.3, 6.78], [2.48, 4.49, 6.78], [1.23, 6.69, 6.78], [6.27, 2.33, 6.74], [5.01, 4.48, 6.78], [3.76, 6.68, 6.76], [-6.36, 6.7, 6.77], [-0.04, 1.59, 8.86], [-1.33, 3.83, 8.89], [-2.49, 6.02, 8.8], [2.47, 1.57, 8.88], [1.24, 3.79, 8.85], [0.0, 5.97, 8.87], [4.98, 1.64, 8.78], [3.73, 3.78, 8.83], [2.49, 5.96, 8.81], [1.16, 8.22, 8.75], [6.27, 3.81, 8.86], [5.03, 5.95, 8.79], [-5.12, 5.97, 8.8], [1.19, 0.86, 10.97], [0.01, 3.12, 10.82], [-1.23, 5.32, 11.06], [-2.55, 7.54, 10.98], [2.45, 3.06, 10.94], [1.23, 5.21, 11.01], [-0.16, 7.53, 10.77], [5.03, 3.09, 10.87], [3.79, 5.17, 10.87], [2.2, 7.5, 10.73], [7.53, 3.12, 10.94], [-2.5, 3.06, 11.04], [-3.65, 5.26, 10.66], [0.59, 6.75, 12.82], [3.81, 3.64, 12.83], [-3.64, 6.34, 12.74], [-0.83, 2.39, 12.83], [1.15, -1.77, 12.15]]}, "notes_on_the_results": {"doubts": ["For S as an interstitial, or on a site beside an interstitial Cu atom, at the interface: the host can rebuild around it into a structure that is 0.45 eV lower in r²SCAN, at the relaxations' settings. That was set aside, so its forms here are only metastable, and a route through rebuilt ones might have a lower top."]}, "run_times": ["search for forms and paths on the learned potential PET-MAD, 23 runs (107 to 176 atoms): 2 to 5,277 s each on 8 vCPUs (AMD EPYC, Intel Xeon).", "search for forms and paths on the learned potential PET-MAD, 2 runs (174 to 176 atoms): 3,835 to 10,555 s each on 16 vCPUs (AMD EPYC, Intel Xeon).", "force constants on the learned potential PET-MAD, from which DFT's optimiser starts, 19 runs (174 to 176 atoms): 47 to 313 s each on 8 vCPUs (AMD EPYC, Intel Xeon).", "r²SCAN relaxations of forms, paths and saddles in the DFT code, 28 runs (174 to 176 atoms): 11 to 211 s each on one H100.", "r²SCAN single point, with a search for lower electronic states, in the DFT code, 18 runs (107 to 176 atoms): 37 to 66 s each on one H100.", "PBEsol stresses of the perfect crystal, for its lattice, in the DFT code (1 atoms): 4 s on 16 vCPUs (AMD EPYC).", "PBEsol single point, with a search for lower electronic states, in the DFT code, 11 runs (107 to 176 atoms): 25 to 38 s each on one H100.", "RPBE stresses of the perfect crystal, for its lattice, in the DFT code (1 atoms): 5 s on 16 vCPUs (AMD EPYC).", "RPBE single point, with a search for lower electronic states, in the DFT code, 11 runs (107 to 176 atoms): 25 to 35 s each on one H100.", "r²SCAN single point, with a search for lower electronic states, in the DFT code, 3 runs (108 to 175 atoms): 441 to 861 s each on 16 vCPUs (AMD EPYC).", "PBEsol single point, with a search for lower electronic states, in the DFT code, 2 runs (108 to 175 atoms): 281 to 433 s each on 16 vCPUs (AMD EPYC).", "RPBE single point, with a search for lower electronic states, in the DFT code, 2 runs (108 to 175 atoms): 298 to 489 s each on 16 vCPUs (AMD EPYC).", "r²SCAN relaxations of forms, paths and saddles in the DFT code, 4 runs (107 to 108 atoms): 209 to 509 s each on 8 vCPUs (AMD EPYC 9755)."]}